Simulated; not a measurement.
{"material": "amorphous SiO₂/largely crystalline HfO₂ with an oxide layer of 75% Ce and 25% Dy", "family": "dipole layers between amorphous silica and largely crystalline hafnia", "design": {"dopant": "Ce", "codopant": "Dy", "share": 25}, "added_cations_1e14_per_cm2": {"Ce": 5.44, "Dy": 1.81}, "method": "Learned potentials made this structure. NEP89 quenched the two films, and PET-MAD relaxed them, and then, with every mass set to 25 u, melted the middle of the stack at 5000 K, held it at 3200 K for 4.5 ps, cooled it to 1400 K in 9 ps and then to 100 K, and relaxed it. r²SCAN in our DFT code at 500 eV (PAW, Γ point, dipole correction) then relaxed it for up to 12 steps, towards 0.12 eV/Å. Atoms tagged 0 stayed where the potentials put them, and those tagged 2 moved as one body. The undoped stacks' and crystalline oxides' values were calculated beforehand in our DFT code, with the same PAW files. A threshold shift is the vacuum step of a blank, which is the same stack with a layer of HfO₂, less this stack's. The learned potential is poor for open 4f shells, so it melted Y in place of Dy, and only the DFT relaxation tells the two apart. There Dy is trivalent, with its 4f electrons held in the core, so their levels are left out of the gap.", "check_against_measurements": "This method missed its check: for six elements, differences between mean shifts were 0.32 V off, where 0.25 was allowed and predicting no change gives 0.44. That supports a large change's direction, and not its size. The other quantities are unchecked. No measured shift was compared for Ce. Measured with Dy alone, in other stacks: about −0.25 V from a 1 nm cap, of which an unknown share reached the interface (Van Elshocht et al., Journal of Vacuum Science and Technology B 27, 209, 2009).", "limits": "There is no silicon channel, gate metal or fixed charge, and the layer was put at the interface by hand. The potentials have no explicit long-range electrostatics. PET-MAD's energies favour large dipoles more than r²SCAN's do, so it probably exaggerates differences between layers. The slab's free faces can set its gap. The melt's height is fixed by an assumed volume for each oxide, which the added thickness mostly repeats.", "note": "This is one small glass. Its step scatters from glass to glass by 0.6 to 1.2 V, depending on the layer, so only the mean of many is a prediction. A state's shares are as our DFT code divides it among the atoms, and another division would give other shares.", "caution": "Some of these results are doubtful; see the notes after them.", "zero_of_the_shifts": "The blank only adds HfO₂ to HfO₂, which should shift nothing, yet its vacuum step lies 0.26 ± 0.05 V from that of the stack with no layer, for an unknown cause. So the zero of these shifts is unsure by about that much, and those from the blank were mostly more negative than the measured ones.", "threshold_shift_of_all_cells_V": {"mean": -0.391, "standard_error": 0.057, "cells": 126, "mean_from_the_stack_with_no_layer": -0.13}, "r2SCAN": {"vacuum_step_hafnia_less_silica_eV": -0.803, "slab_gap_eV": 1.093, "highest_filled_state_shares": {"O": 0.95, "Si": 0.0, "Hf": 0.05, "Ce": 0.0, "Dy": 0.0}, "lowest_empty_state_shares": {"O": 0.04, "Si": 0.0, "Hf": 0.0, "Ce": 0.96, "Dy": 0.0}, "threshold_shift_V": -0.819, "largest_force_left_eV_per_angstrom": 0.071, "dopants": {"Ce": {"effective_coordination_number": 4.85, "oxygen_bond_angstrom": 2.232, "share_of_its_oxygens_on_Si": 0.32, "share_of_its_oxygens_on_Hf": 0.72}, "Dy": {"effective_coordination_number": 5.4, "oxygen_bond_angstrom": 2.254, "share_of_its_oxygens_on_Si": 0.36, "share_of_its_oxygens_on_Hf": 0.82}}, "Si_O_Si_bridges": 41, "oxygens_on_one_Si": 14, "O_O_bonds": 0}, "structure_from_the_learned_potentials": {"cell_angstrom": [10.5, 10.5, 29.0], "elements": "O Si O Si O O O Si Si Si Si O O O O O O O Si O O O O O O O O Si Si O O O Si Si Si Si O O O O O Si O Si Si O O Si O O O Si Si Si O O Si O O O O O O O O O O Si Si O O Si O O O O Hf O Hf O Hf O O O O O O O Hf O O O O Hf O Hf Hf Hf Hf Hf O O O O O O O O Hf Hf O O O O O O O O Hf Hf O O Hf O Hf O O Hf O Hf O Hf O O Hf O Hf O Hf Hf O Hf O O Ce Ce O O O Ce O Dy O O O O Ce O O Ce O Ce O O O O Dy", "tags": "11100011011101111000110011011101001011001111000111100000000100000100000112211211111112122112122122112222121111211122211212222222211211212212112211111111111111111111111", "positions_angstrom": [[10.076, 10.386, 11.639], [1.747, 6.878, 15.366], [6.246, 2.474, 9.716], [8.991, 2.382, 6.283], [5.299, 9.043, 7.182], [9.316, 6.219, 5.197], [0.559, 4.948, 11.761], [9.508, 1.444, 11.388], [4.609, 7.704, 7.765], [2.249, 8.975, 13.329], [5.223, 2.142, 10.954], [1.82, 0.065, 10.242], [9.418, 9.768, 7.545], [0.218, 2.419, 10.885], [6.896, 5.699, 9.614], [5.56, 5.267, 14.239], [4.282, 5.162, 9.498], [3.86, 3.095, 8.071], [1.38, 1.75, 6.642], [6.755, 5.609, 5.19], [2.011, 0.034, 13.546], [4.887, 7.61, 9.358], [10.026, 8.776, 5.196], [5.055, 3.831, 5.931], [8.392, 4.756, 12.116], [8.535, 1.295, 10.076], [8.08, 2.36, 7.637], [5.403, 6.207, 10.091], [5.989, 0.402, 13.304], [4.974, 1.343, 18.103], [10.437, 7.407, 7.395], [5.886, 9.575, 16.117], [5.292, 5.45, 5.863], [2.692, 6.386, 6.214], [2.767, 1.012, 9.361], [8.342, 5.941, 8.823], [5.154, 6.234, 11.666], [9.525, 5.517, 9.81], [0.071, 2.704, 6.556], [8.96, 0.892, 5.579], [2.012, 4.05, 9.761], [1.288, 3.595, 11.181], [1.551, 8.584, 11.885], [0.752, 9.542, 10.845], [9.948, 10.167, 6.046], [8.339, 5.241, 7.382], [8.464, 3.611, 5.364], [7.415, 1.62, 8.951], [8.868, 1.942, 12.776], [1.258, 8.128, 14.398], [3.688, 1.88, 10.424], [4.161, 2.634, 6.548], [5.199, 0.071, 7.697], [8.218, 5.172, 5.763], [0.951, 0.298, 6.044], [2.693, 2.35, 5.877], [10.4, 7.28, 5.764], [2.547, 5.174, 7.307], [3.906, 0.121, 8.676], [10.495, 8.68, 9.702], [8.208, 7.57, 8.664], [5.4, 6.366, 7.23], [3.919, 6.022, 5.18], [6.625, 0.3, 8.405], [1.715, 1.569, 8.206], [2.284, 3.175, 12.396], [4.995, 1.237, 6.571], [9.597, 8.398, 8.395], [3.162, 4.442, 8.635], [3.12, 7.67, 7.108], [1.366, 6.71, 5.362], [9.601, 5.608, 11.453], [5.103, 4.666, 18.138], [1.806, 9.807, 23.816], [1.807, 6.309, 23.82], [8.066, 6.971, 14.86], [1.285, 6.01, 18.089], [1.804, 2.807, 23.816], [7.256, 9.529, 17.714], [5.276, 6.267, 20.169], [2.942, 1.321, 18.328], [10.111, 4.86, 17.9], [8.564, 3.993, 15.179], [2.72, 6.201, 19.502], [0.142, 7.787, 18.198], [4.211, 4.559, 21.806], [7.57, 4.845, 17.689], [9.461, 4.565, 21.805], [2.957, 8.058, 23.392], [9.348, 10.099, 17.474], [8.113, 2.812, 19.321], [9.464, 8.057, 21.807], [4.566, 0.701, 14.086], [2.953, 1.058, 23.389], [6.732, 1.06, 22.003], [2.52, 1.825, 14.313], [0.371, 9.807, 22.287], [5.622, 6.309, 22.291], [6.418, 6.44, 18.476], [9.271, 7.975, 19.689], [9.458, 1.064, 21.804], [1.486, 4.559, 22.002], [9.497, 9.811, 23.755], [9.495, 2.812, 23.756], [9.487, 10.008, 14.791], [9.499, 6.309, 23.762], [0.093, 9.702, 20.137], [7.279, 1.176, 17.134], [9.194, 4.552, 19.685], [3.909, 4.479, 19.763], [6.736, 4.56, 22.0], [6.854, 1.426, 14.32], [5.524, 3.126, 20.124], [0.363, 6.118, 15.804], [4.207, 1.059, 21.806], [7.058, 6.309, 23.819], [4.248, 9.81, 23.764], [0.899, 1.101, 17.987], [5.357, 1.111, 16.023], [8.203, 1.06, 23.388], [7.982, 9.659, 19.624], [4.248, 6.306, 23.76], [8.207, 8.058, 23.39], [1.491, 8.058, 22.0], [2.954, 4.557, 23.39], [7.055, 2.811, 23.817], [6.738, 8.057, 22.002], [5.618, 2.81, 22.29], [7.057, 9.808, 23.817], [6.381, 2.929, 18.273], [8.009, 6.303, 19.872], [5.619, 9.808, 22.291], [0.633, 2.075, 14.96], [5.728, 8.429, 18.675], [0.368, 2.809, 22.287], [2.228, 7.533, 16.804], [8.205, 4.56, 23.39], [1.482, 1.058, 22.0], [8.873, 5.633, 16.29], [0.37, 6.31, 22.29], [2.796, 2.899, 19.475], [4.3, 4.75, 16.104], [4.213, 8.065, 21.809], [4.245, 2.808, 23.759], [9.174, 1.605, 15.156], [7.096, 3.892, 13.482], [6.674, 9.403, 13.389], [5.828, 0.831, 11.743], [3.172, 1.239, 16.242], [0.883, 9.568, 17.292], [9.487, 7.118, 12.017], [3.789, 4.884, 12.838], [2.776, 9.84, 18.708], [3.751, 8.45, 13.611], [5.282, 3.338, 12.055], [8.018, 7.597, 17.612], [8.944, 8.481, 13.552], [3.573, 3.497, 14.634], [5.313, 6.62, 16.521], [9.552, 1.047, 19.476], [2.628, 4.783, 17.208], [5.482, 7.734, 14.718], [5.655, 3.137, 16.233], [0.093, 6.196, 20.141], [0.001, 2.913, 20.185], [2.986, 6.063, 14.719], [3.788, 8.09, 19.595]]}, "structure_after_r2SCAN": {"cell_angstrom": [10.5, 10.5, 29.0], "elements": "O Si O Si O O O Si Si Si Si O O O O O O O Si O O O O O O O O Si Si O O O Si Si Si Si O O O O O Si O Si Si O O Si O O O Si Si Si O O Si O O O O O O O O O O Si Si O O Si O O O O Hf O Hf O Hf O O O O O O O Hf O O O O Hf O Hf Hf Hf Hf Hf O O O O O O O O Hf Hf O O O O O O O O Hf Hf O O Hf O Hf O O Hf O Hf O Hf O O Hf O Hf O Hf Hf O Hf O O Ce Ce O O O Ce O Dy O O O O Ce O O Ce O Ce O O O O Dy", "tags": "11100011011101111000110011011101001011001111000111100000000100000100000112211211111112122112122122112222121111211122211212222222211211212212112211111111111111111111111", "positions_angstrom": [[10.037, 10.408, 11.52], [1.824, 7.017, 15.157], [6.187, 2.572, 9.55], [8.991, 2.382, 6.283], [5.299, 9.043, 7.182], [9.316, 6.219, 5.197], [0.527, 4.916, 11.738], [9.492, 1.474, 11.303], [4.609, 7.704, 7.765], [2.282, 9.129, 13.16], [5.194, 2.221, 10.798], [1.836, 0.051, 10.218], [9.418, 9.768, 7.545], [0.193, 2.417, 10.746], [6.886, 5.706, 9.597], [5.521, 5.319, 14.031], [4.245, 5.163, 9.58], [3.86, 3.095, 8.071], [1.38, 1.75, 6.642], [6.755, 5.609, 5.19], [2.005, 0.19, 13.218], [4.874, 7.621, 9.352], [10.026, 8.776, 5.196], [5.055, 3.831, 5.931], [8.345, 4.735, 12.023], [8.452, 1.339, 10.067], [8.08, 2.36, 7.637], [5.414, 6.236, 10.079], [5.963, 0.441, 13.03], [5.022, 1.433, 17.764], [10.437, 7.407, 7.395], [5.91, 9.65, 15.719], [5.292, 5.45, 5.863], [2.692, 6.386, 6.214], [2.762, 1.01, 9.338], [8.342, 5.941, 8.823], [5.211, 6.355, 11.657], [9.536, 5.448, 9.751], [0.071, 2.704, 6.556], [8.96, 0.892, 5.579], [1.966, 4.081, 9.698], [1.237, 3.596, 11.082], [1.478, 8.568, 11.836], [0.742, 9.556, 10.787], [9.948, 10.167, 6.046], [8.339, 5.241, 7.382], [8.464, 3.611, 5.364], [7.373, 1.649, 8.912], [8.908, 1.99, 12.698], [1.422, 8.432, 14.403], [3.645, 1.938, 10.362], [4.161, 2.634, 6.548], [5.199, 0.071, 7.697], [8.218, 5.172, 5.763], [0.951, 0.298, 6.044], [2.693, 2.35, 5.877], [10.4, 7.28, 5.764], [2.547, 5.174, 7.307], [3.906, 0.121, 8.676], [10.511, 8.658, 9.675], [8.208, 7.57, 8.664], [5.4, 6.366, 7.23], [3.919, 6.022, 5.18], [6.625, 0.3, 8.405], [1.715, 1.569, 8.206], [2.255, 3.163, 12.259], [4.995, 1.237, 6.571], [9.597, 8.398, 8.395], [3.162, 4.442, 8.635], [3.12, 7.67, 7.108], [1.366, 6.71, 5.362], [9.574, 5.554, 11.389], [5.165, 4.756, 17.76], [1.826, 9.941, 23.396], [1.827, 6.443, 23.4], [7.979, 7.036, 14.493], [1.3, 6.135, 17.852], [1.824, 2.941, 23.396], [7.302, 9.608, 17.294], [5.297, 6.392, 19.746], [2.987, 1.415, 18.028], [10.142, 4.99, 17.522], [8.581, 4.063, 14.941], [2.732, 6.31, 19.244], [0.141, 7.916, 17.778], [4.231, 4.694, 21.386], [7.619, 4.971, 17.347], [9.481, 4.699, 21.385], [2.977, 8.192, 22.972], [9.391, 10.3, 16.964], [8.159, 2.915, 18.884], [9.484, 8.191, 21.387], [4.542, 0.8, 13.772], [2.973, 1.192, 22.969], [6.752, 1.194, 21.583], [2.489, 1.937, 14.065], [0.391, 9.941, 21.866], [5.642, 6.443, 21.871], [6.456, 6.559, 18.101], [9.304, 8.106, 19.305], [9.478, 1.198, 21.384], [1.506, 4.694, 21.582], [9.517, 9.945, 23.334], [9.515, 2.946, 23.336], [9.467, 10.041, 14.408], [9.519, 6.443, 23.342], [0.132, 9.812, 19.707], [7.306, 1.261, 16.756], [9.185, 4.667, 19.287], [3.92, 4.592, 19.363], [6.756, 4.694, 21.58], [6.846, 1.435, 14.046], [5.563, 3.248, 19.723], [0.392, 6.288, 15.412], [4.227, 1.193, 21.386], [7.078, 6.443, 23.399], [4.268, 9.944, 23.344], [0.962, 1.202, 17.656], [5.347, 1.173, 15.701], [8.223, 1.194, 22.968], [8.055, 9.775, 19.166], [4.268, 6.441, 23.34], [8.227, 8.192, 22.97], [1.511, 8.192, 21.58], [2.974, 4.691, 22.97], [7.075, 2.945, 23.397], [6.758, 8.192, 21.582], [5.638, 2.944, 21.87], [7.077, 9.942, 23.397], [6.416, 3.028, 17.91], [8.036, 6.457, 19.482], [5.639, 9.942, 21.871], [0.64, 2.059, 14.825], [5.79, 8.558, 18.288], [0.388, 2.944, 21.867], [2.334, 7.566, 16.621], [8.225, 4.694, 22.97], [1.502, 1.192, 21.58], [8.923, 5.771, 15.971], [0.39, 6.444, 21.87], [2.833, 2.991, 19.155], [4.309, 4.844, 15.836], [4.233, 8.199, 21.389], [4.265, 2.943, 23.338], [9.157, 1.594, 15.016], [7.022, 3.878, 13.408], [6.646, 9.445, 13.053], [5.856, 0.892, 11.483], [3.196, 1.307, 15.951], [0.96, 9.681, 16.897], [9.489, 7.093, 11.856], [3.744, 4.929, 12.611], [2.796, 9.928, 18.333], [3.801, 8.628, 13.312], [5.256, 3.397, 11.911], [8.067, 7.697, 17.166], [8.844, 8.568, 13.205], [3.536, 3.617, 14.4], [5.296, 6.746, 16.208], [9.608, 1.177, 19.084], [2.653, 4.877, 16.972], [5.486, 7.731, 14.341], [5.712, 3.22, 15.839], [0.118, 6.32, 19.722], [0.018, 3.074, 19.758], [3.032, 6.229, 14.423], [3.829, 8.18, 19.195]]}, "notes_on_the_results": {"known_limit": "Where our DFT code holds a lanthanide's 4f shell in the core, it uses pslibrary's PAW files with an added f projector. That projector was set by agreement with VASP, so a repeat in VASP isn't wholly independent. "}, "run_times": ["melt and quench of 2 cells with the learned potential PET-MAD, 64 runs (167 atoms): 2,269 to 6,037 s each on 4 vCPUs (AMD EPYC, Intel Xeon).", "r²SCAN relaxation in our DFT code, 127 runs (167 atoms): 453 to 4,989 s each on 16 vCPUs (AMD EPYC, Intel Xeon).", "HSE06 single point in our DFT code, 4 runs (167 atoms): 740 to 1,771 s each on 16 vCPUs (Intel Xeon).", "r²SCAN relaxation in our DFT code, with no result as it passed its time limit: 21,604 s on 16 vCPUs (Intel Xeon)."]}